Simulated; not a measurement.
{"material": "amorphous SiO₂/largely crystalline HfO₂ with an oxide layer of Pr, at 3.6×10¹⁴ cations/cm²", "family": "thinner and thicker dipole layers between amorphous silica and largely crystalline hafnia", "design": {"dopant": "Pr", "codopant": null, "share": 50, "cations": 4}, "added_cations_1e14_per_cm2": {"Pr": 3.63}, "method": "Learned potentials made this structure. NEP89 quenched the two films, and PET-MAD relaxed them, and then, with every mass set to 25 u, melted the middle of the stack at 5000 K, held it at 3200 K for 4.5 ps, cooled it to 1400 K in 9 ps and then to 100 K, and relaxed it. r²SCAN in our DFT code at 500 eV (PAW, Γ point, dipole correction) then relaxed it for up to 12 steps, towards 0.12 eV/Å. Atoms tagged 0 stayed where the potentials put them, and those tagged 2 moved as one body. The undoped stacks' and crystalline oxides' values were calculated beforehand in our DFT code, with the same PAW files. A threshold shift is the vacuum step of a blank, which is the same stack with a layer of HfO₂, less this stack's. The learned potential is poor for open 4f shells, so it melted La in place of Pr, and only the DFT relaxation tells the two apart. There Pr is trivalent, with its 4f electrons held in the core, so their levels are left out of the gap. The blank's layer has as many cations as this one. What HSE06 adds to the blank is taken from a blank with eight. No cell was tested for whether bonds still join the silica to the hafnia.", "check_against_measurements": "At this dose the method failed its check. With La, Al and Y, mean shifts from the blank were 0.165 V off, where predicting no shift gives 0.166, though the three came out in the measured order. From the stack with no layer, which wasn't the check's zero, they were 0.05 V off. The measured values were interpolated or scaled from other doses, and the other elements and quantities are unchecked at this one. No measured shift was compared for Pr.", "limits": "There is no silicon channel, gate metal or fixed charge, and the layer was put at the interface by hand. The potentials have no explicit long-range electrostatics. PET-MAD's energies favour large dipoles more than r²SCAN's do, so it probably exaggerates differences between layers. The slab's free faces can set its gap. The melt's height is fixed by an assumed volume for each oxide, which the added thickness mostly repeats.", "note": "This is one small glass. Its step scatters from glass to glass by 0.6 to 1.2 V, depending on the layer, so only the mean of many is a prediction. A state's shares are as our DFT code divides it among the atoms, and another division would give other shares.", "caution": "Some of these results are doubtful; see the notes after them.", "zero_of_the_shifts": "The blank only adds HfO₂ to HfO₂, which should shift nothing, yet its vacuum step lies 0.21 ± 0.05 V from that of the stack with no layer, for an unknown cause. So the zero of these shifts is unsure by about that much, and those from the blank were mostly more negative than the measured ones.", "threshold_shift_of_all_cells_V": {"mean": -0.309, "standard_error": 0.072, "cells": 127, "mean_from_the_stack_with_no_layer": -0.095}, "r2SCAN": {"vacuum_step_hafnia_less_silica_eV": -0.87, "slab_gap_eV": 3.832, "highest_filled_state_shares": {"O": 0.95, "Si": 0.0, "Hf": 0.05, "Pr": 0.0}, "lowest_empty_state_shares": {"O": 0.58, "Si": 0.02, "Hf": 0.18, "Pr": 0.23}, "threshold_shift_V": -0.518, "largest_force_left_eV_per_angstrom": 0.078, "dopants": {"Pr": {"effective_coordination_number": 5.14, "oxygen_bond_angstrom": 2.402, "share_of_its_oxygens_on_Si": 0.37, "share_of_its_oxygens_on_Hf": 0.68}}, "Si_O_Si_bridges": 46, "oxygens_on_one_Si": 5, "O_O_bonds": 0}, "structure_from_the_learned_potentials": {"cell_angstrom": [10.5, 10.5, 28.0], "elements": "O O Si O Si O O O O O Si Si O O O O O O O Si O O Si O O O O O Si O O O O Si O Si O Si O O Si O O O Si O O O Si O Si Si Si Si Si O O O O O O O O O Si Si Si Si O Si O Si O O O Hf O O O O O O O Hf Hf O O O O O Hf Hf O O O O O O Hf Hf O O Hf O Hf O O Hf Hf O Hf Hf O O Hf O Hf O O Hf O O O O O O Hf O Hf O O Hf O O O Hf O Hf Hf O O Hf Hf O Pr O Pr O O O Pr O O Pr", "tags": "1110110010000111110001001100101010111010100110110100000000110000011111112122121211122221112122111121111112211221122212222121222211221112112221121111111111", "positions_angstrom": [[3.318, 3.448, 14.441], [10.407, 4.697, 9.687], [2.181, 0.534, 9.497], [2.556, 7.418, 8.696], [1.312, 2.196, 11.891], [3.669, 0.798, 10.024], [2.048, 0.667, 7.869], [3.734, 3.728, 5.936], [1.613, 9.554, 9.831], [0.396, 8.59, 7.652], [4.088, 7.032, 8.346], [5.14, 9.681, 6.817], [4.251, 5.845, 7.259], [4.659, 7.92, 11.863], [4.318, 3.127, 10.413], [8.012, 3.938, 12.396], [0.223, 7.335, 9.91], [0.656, 5.874, 12.072], [7.866, 5.01, 7.547], [4.957, 4.532, 6.62], [5.914, 10.472, 8.019], [8.206, 0.018, 9.293], [1.022, 4.642, 8.51], [4.654, 8.32, 7.556], [6.319, 1.588, 10.391], [6.392, 8.907, 10.192], [7.579, 8.41, 7.848], [7.849, 2.363, 8.286], [8.841, 2.526, 12.22], [9.134, 9.117, 5.775], [10.429, 2.654, 12.608], [1.551, 3.405, 7.598], [7.145, 4.293, 9.913], [1.189, 8.236, 9.0], [8.26, 1.494, 13.286], [10.31, 6.012, 10.737], [5.025, 0.023, 11.89], [7.139, 3.821, 8.366], [3.684, 5.474, 11.637], [9.204, 5.132, 5.404], [3.182, 4.194, 10.685], [6.347, 9.361, 5.742], [3.873, 10.435, 6.144], [2.415, 4.829, 9.415], [5.8, 9.132, 11.695], [7.524, 7.031, 5.66], [6.233, 5.756, 11.892], [2.124, 3.59, 11.779], [2.306, 0.413, 6.286], [1.222, 1.522, 10.43], [7.704, 5.474, 5.998], [7.001, 9.549, 8.842], [0.225, 5.644, 5.791], [2.143, 3.384, 6.056], [7.676, 8.526, 6.222], [5.615, 3.677, 7.837], [6.231, 4.824, 5.592], [2.024, 1.841, 5.552], [4.951, 6.546, 9.628], [8.862, 2.071, 10.698], [0.423, 7.21, 5.335], [0.58, 5.734, 7.385], [1.295, 9.807, 5.62], [1.266, 4.502, 5.227], [0.193, 8.676, 6.06], [4.913, 6.472, 11.238], [7.557, 5.044, 11.259], [7.759, 1.515, 9.673], [8.711, 6.123, 11.042], [3.503, 1.987, 13.762], [2.171, 1.332, 13.008], [4.8, 1.537, 11.035], [9.156, 6.912, 20.938], [5.518, 0.181, 17.047], [7.406, 9.665, 22.712], [5.658, 8.376, 22.332], [7.129, 0.374, 19.068], [2.16, 4.392, 20.749], [3.854, 0.371, 19.035], [3.91, 1.982, 22.771], [7.454, 5.54, 19.067], [2.202, 0.153, 17.036], [6.786, 8.935, 12.937], [9.162, 3.133, 22.337], [0.407, 0.548, 21.238], [5.664, 4.384, 20.752], [0.412, 1.982, 22.766], [9.114, 5.248, 17.041], [1.198, 8.329, 17.453], [2.408, 2.76, 17.463], [9.156, 8.377, 22.331], [8.827, 1.613, 15.183], [3.903, 9.666, 22.706], [7.407, 7.224, 22.759], [4.272, 5.985, 14.784], [3.548, 8.52, 15.448], [5.228, 2.787, 17.461], [7.19, 8.1, 18.9], [7.408, 5.793, 21.232], [7.064, 1.581, 17.506], [7.336, 3.071, 18.869], [7.801, 0.214, 15.936], [5.742, 9.34, 18.656], [3.955, 1.006, 15.0], [2.266, 9.429, 18.703], [3.905, 7.226, 22.758], [3.908, 4.421, 22.704], [2.073, 4.506, 18.579], [0.624, 1.58, 17.592], [0.403, 9.667, 22.703], [3.906, 5.795, 21.232], [7.526, 6.909, 17.418], [5.836, 5.502, 16.929], [7.412, 1.98, 22.773], [3.908, 0.548, 21.244], [0.409, 4.423, 22.7], [4.103, 6.956, 16.556], [5.662, 9.635, 20.754], [2.158, 6.914, 20.934], [5.662, 3.13, 22.339], [2.16, 1.662, 20.95], [4.682, 2.229, 12.659], [5.657, 6.908, 20.942], [7.275, 2.864, 15.656], [2.155, 9.638, 20.748], [9.16, 4.387, 20.749], [2.161, 3.134, 22.334], [5.661, 1.659, 20.957], [3.845, 1.337, 17.12], [9.151, 2.199, 17.337], [9.158, 1.663, 20.953], [7.409, 0.545, 21.245], [0.43, 3.193, 18.842], [0.21, 1.007, 15.611], [9.105, 7.802, 16.684], [2.157, 8.378, 22.328], [3.94, 5.215, 19.077], [5.767, 4.387, 18.645], [0.407, 5.797, 21.227], [7.412, 4.421, 22.707], [9.152, 9.638, 20.752], [9.109, 4.051, 18.639], [0.208, 6.659, 16.918], [0.408, 7.227, 22.754], [5.641, 4.2, 14.71], [3.936, 8.233, 18.378], [5.816, 9.641, 14.833], [5.983, 8.02, 16.573], [2.306, 5.733, 16.968], [0.636, 0.3, 19.072], [2.112, 5.503, 13.746], [0.438, 5.728, 18.959], [0.848, 7.025, 15.042], [1.454, 9.329, 15.244]]}, "structure_after_r2SCAN": {"cell_angstrom": [10.5, 10.5, 28.0], "elements": "O O Si O Si O O O O O Si Si O O O O O O O Si O O Si O O O O O Si O O O O Si O Si O Si O O Si O O O Si O O O Si O Si Si Si Si Si O O O O O O O O O Si Si Si Si O Si O Si O O O Hf O O O O O O O Hf Hf O O O O O Hf Hf O O O O O O Hf Hf O O Hf O Hf O O Hf Hf O Hf Hf O O Hf O Hf O O Hf O O O O O O Hf O Hf O O Hf O O O Hf O Hf Hf O O Hf Hf O Pr O Pr O O O Pr O O Pr", "tags": "1110110010000111110001001100101010111010100110110100000000110000011111112122121211122221112122111121111112211221122212222121222211221112112221121111111111", "positions_angstrom": [[3.166, 3.164, 14.445], [10.388, 4.699, 9.664], [2.134, 0.539, 9.483], [2.556, 7.418, 8.696], [1.219, 2.181, 11.787], [3.607, 0.845, 10.011], [2.048, 0.667, 7.869], [3.734, 3.728, 5.936], [1.605, 9.552, 9.839], [0.396, 8.59, 7.652], [4.088, 7.032, 8.346], [5.14, 9.681, 6.817], [4.251, 5.845, 7.259], [4.656, 7.919, 11.894], [4.333, 3.145, 10.422], [7.966, 3.951, 12.387], [0.195, 7.348, 9.888], [0.651, 5.877, 12.009], [7.866, 5.01, 7.547], [4.957, 4.532, 6.62], [5.914, 10.472, 8.019], [8.199, 0.017, 9.316], [1.022, 4.642, 8.51], [4.654, 8.32, 7.556], [6.311, 1.59, 10.385], [6.387, 8.87, 10.164], [7.579, 8.41, 7.848], [7.849, 2.363, 8.286], [8.802, 2.55, 12.158], [9.134, 9.117, 5.775], [10.382, 2.688, 12.564], [1.551, 3.405, 7.598], [7.118, 4.315, 9.904], [1.189, 8.236, 9.0], [8.142, 1.428, 13.054], [10.285, 6.017, 10.706], [4.984, -0.008, 11.804], [7.139, 3.821, 8.366], [3.643, 5.443, 11.654], [9.204, 5.132, 5.404], [3.168, 4.187, 10.675], [6.347, 9.361, 5.742], [3.873, 10.435, 6.144], [2.411, 4.832, 9.406], [5.816, 9.128, 11.663], [7.524, 7.031, 5.66], [6.186, 5.731, 11.905], [2.082, 3.546, 11.723], [2.306, 0.413, 6.286], [1.114, 1.542, 10.315], [7.704, 5.474, 5.998], [7.001, 9.549, 8.842], [0.225, 5.644, 5.791], [2.143, 3.384, 6.056], [7.676, 8.526, 6.222], [5.615, 3.677, 7.837], [6.231, 4.824, 5.592], [2.024, 1.841, 5.552], [4.915, 6.55, 9.653], [8.868, 2.165, 10.619], [0.423, 7.21, 5.335], [0.58, 5.734, 7.385], [1.295, 9.807, 5.62], [1.266, 4.502, 5.227], [0.193, 8.676, 6.06], [4.854, 6.461, 11.267], [7.528, 5.064, 11.249], [7.752, 1.52, 9.667], [8.684, 6.136, 11.033], [3.352, 1.766, 13.66], [2.041, 1.221, 12.826], [4.778, 1.525, 10.999], [8.73, 6.58, 20.684], [5.09, -0.165, 16.831], [6.98, 9.333, 22.457], [5.233, 8.044, 22.078], [6.712, 0.034, 18.831], [1.734, 4.061, 20.494], [3.424, 0.049, 18.793], [3.484, 1.65, 22.516], [7.053, 5.207, 18.827], [1.792, -0.18, 16.778], [6.78, 8.95, 12.909], [8.736, 2.802, 22.082], [-0.018, 0.217, 20.983], [5.238, 4.052, 20.497], [-0.014, 1.651, 22.511], [8.692, 4.91, 16.779], [0.766, 7.985, 17.245], [1.979, 2.422, 17.21], [8.731, 8.045, 22.076], [8.388, 1.248, 15.001], [3.477, 9.335, 22.452], [6.981, 6.893, 22.504], [3.988, 5.789, 14.559], [3.1, 8.17, 15.268], [4.791, 2.409, 17.373], [6.771, 7.761, 18.705], [6.982, 5.462, 20.978], [6.616, 1.254, 17.289], [6.943, 2.748, 18.627], [7.312, -0.135, 15.688], [5.33, 9.003, 18.428], [3.69, 0.644, 14.783], [1.849, 9.114, 18.455], [3.479, 6.895, 22.504], [3.482, 4.09, 22.449], [1.66, 4.162, 18.311], [0.212, 1.237, 17.337], [-0.022, 9.336, 22.448], [3.48, 5.464, 20.978], [7.117, 6.592, 17.22], [5.454, 5.168, 16.689], [6.986, 1.648, 22.518], [3.482, 0.217, 20.99], [-0.016, 4.091, 22.445], [3.714, 6.626, 16.387], [5.236, 9.303, 20.499], [1.733, 6.583, 20.68], [5.236, 2.799, 22.084], [1.735, 1.331, 20.695], [4.58, 2.158, 12.636], [5.232, 6.577, 20.687], [6.795, 2.511, 15.437], [1.729, 9.307, 20.494], [8.734, 4.056, 20.494], [1.735, 2.802, 22.08], [5.235, 1.328, 20.702], [3.431, 1.012, 16.885], [8.735, 1.881, 17.058], [8.733, 1.331, 20.698], [6.984, 0.214, 20.991], [0.01, 2.854, 18.584], [-0.23, 0.594, 15.374], [8.688, 7.499, 16.498], [1.731, 8.047, 22.073], [3.518, 4.914, 18.802], [5.354, 4.058, 18.401], [-0.019, 5.466, 20.972], [6.986, 4.089, 22.452], [8.726, 9.306, 20.497], [8.697, 3.717, 18.386], [-0.237, 6.33, 16.7], [-0.018, 6.895, 22.5], [5.456, 4.026, 14.337], [3.512, 7.909, 18.158], [5.34, 9.271, 14.678], [5.568, 7.699, 16.395], [1.905, 5.361, 16.652], [0.215, -0.026, 18.817], [1.872, 5.191, 13.781], [0.031, 5.382, 18.694], [0.38, 6.668, 14.838], [0.958, 8.938, 15.041]]}, "notes_on_the_results": {"known_limit": "Where our DFT code holds a lanthanide's 4f shell in the core, it uses pslibrary's PAW files with an added f projector. That projector was set by agreement with VASP, so a repeat in VASP isn't wholly independent. "}, "run_times": ["melt and quench of 2 cells with the learned potential PET-MAD, 64 runs (154 atoms): 2,975 to 7,373 s each on 4 vCPUs (AMD EPYC, Intel Xeon).", "r²SCAN relaxation in our DFT code, 128 runs (154 atoms): 126 to 710 s each on 16 vCPUs (AMD EPYC, Intel Xeon).", "HSE06 single point in our DFT code, 4 runs (154 atoms): 412 to 942 s each on 16 vCPUs (AMD EPYC, Intel Xeon)."]}